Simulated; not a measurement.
{"formula": "MoO2Br2", "space_group": "Cc", "property": "one free layer's structure and bands, and the energy to peel it off the crystal", "method": {"name": "r²SCAN+rVV10, with HSE06 for the gap that is marked so", "program": "dft", "known_error": "In our tests its exfoliation energies lay within the wide scatter of measurements for three crystals and 35% under the one measurement for a fourth, the gaps of 11 monolayers were on average a fifth narrower than tunnelling spectra give on a substrate (which itself narrows them), and the ionisation energies of three dichalcogenides were within 0.15 eV of the usual values on a substrate, so that with the narrow gaps their affinities came out 0.4 to 0.6 eV too large, while wide-gap BN's ionisation energy was 1.5 eV too small. Those tests were all without HSE06."}, "notes": ["X lies along the layer's a, and Y along its b.", "The layer's values leave out spin–orbit coupling.", "The shortest contact between the crystal's layers is Br–Br.", "The layer was relaxed with about 14 Å of vacuum between its images, keeping its symmetry, and wasn't tested for distortions or unstable vibrations. Its cell is converged to about 0.3% by its stress, with any steps made between relaxations in fixed cells.", "The space group and the ground state are the bulk crystal's, as are the sizes of the errors in the later notes, though their warnings about the method hold for the layer too.", "The remaining notes are on the crystal's structure and ground state.", "The gap in r²SCAN+rVV10 is typically 20 to 30% too narrow, by our tests."], "caution": "Some of these results are doubtful; see the notes after them.", "values": {"exfoliation_energy_meV_per_Å2": 14.2, "exfoliation_energy_meV_per_atom": 42, "layer_band_gap_eV": 1.59, "layer_gap_is_direct": null, "layer_least_direct_gap_eV": 1.67, "layer_least_direct_gap_at": "Γ", "layer_band_gap_hse06_eV": 2.2, "layer_ionisation_energy_eV": 7.26, "layer_electron_affinity_eV": 5.67, "layer_magnetic_order": "none", "layer_thickness_between_outermost_nuclei_Å": 4.81, "layer_strain_when_freed_percent": {"least": 0.0, "greatest": 0.2}, "layer_spacing_in_the_crystal_Å": 7.48, "shortest_contact_between_layers_Å": 3.75}, "structure": {"free_layer": {"layer_group_in_its_standard_setting": "pb2_1m", "cell": {"a": 3.91, "b": 7.667, "gamma": 90.0}, "columns": ["element", "x", "y", "height_Å"], "atoms": [["Mo", 0.4343, 0.6129, 0.0], ["Mo", 0.5657, 0.1129, 0.0], ["O", 0.0043, 0.1332, 0.0], ["O", 0.4892, 0.3876, 0.0], ["O", 0.5108, 0.8877, 0.0], ["O", 0.9957, 0.6332, 0.0], ["Br", 0.4763, 0.1552, -2.407], ["Br", 0.5237, 0.6552, -2.407], ["Br", 0.4763, 0.1552, 2.407], ["Br", 0.5237, 0.6552, 2.407]], "relaxed_in": "r²SCAN+rVV10"}, "bulk_crystal": {"cell": {"a": 15.43, "b": 3.91, "c": 7.65, "beta": 104.21}, "sites": [["Mo", "4a", 0, 0.0686, 0], ["O", "4a", 0, 0.0111, 0.7742], ["O", "4a", 0, 0.4927, 0.5197], ["Br", "4a", 0.1611, 0.0198, 0.6227], ["Br", "4a", 0.3389, 0.4805, 0.9632]], "relaxed_in": "r²SCAN+rVV10", "starting_structure": "a calculated one from the Materials Project"}}, "ground_state": {"method": "r²SCAN+rVV10", "program": "dft", "energy_above_hull_meV_per_atom": 0, "magnetic_order": "none"}, "notes_on_the_results": {"notes": ["The layer's gap comes out indirect, with its valence top at X and its conduction bottom at Γ, but by under 0.1 eV, too little for the method to settle.", "In HSE06, by the DFT code, at the same positions and without spin–orbit coupling, the layer's gap is 2.20 eV, indirect by 0.10 eV. The crystal's gap in HSE06 is 2.13 eV."]}, "run_times": {"this_property": ["r²SCAN+rVV10 single point, 5 runs (10 atoms): from 11 s to 18 s (both of those: 18 k-points, cell with vacuum) on 4 vCPUs (AMD EPYC), summing to 72 s.", "r²SCAN+rVV10 relaxation in a fixed cell, 4 runs (10 atoms, 18 k-points, cell with vacuum): from 18 s (5 steps) to 21 s (6 steps) on 4 vCPUs (AMD EPYC), summing to 76 s.", "r²SCAN+rVV10 single point with band energies, 2 runs (10 atoms, 18 k-points, cell with vacuum): 12 s (bands at 45 k-points) and 13 s (bands at 32 k-points) on 16 vCPUs (AMD EPYC).", "HSE06 single point with band energies (10 atoms, 18 k-points, bands at 3 k-points): 31 s on 32 vCPUs (AMD EPYC).", "HSE06 single point with band energies (10 atoms, 36 k-points, bands at 1 k-point): 14 s on 16 vCPUs (AMD EPYC).", "Together these used 37 vCPU-minutes."]}}